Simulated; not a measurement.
{"formula": "Na5P3O10·6H2O", "space_group": "P-1", "property": "spin–orbit splittings at the band edges", "method": {"name": "r²SCAN with spin–orbit coupling", "program": "dft", "known_error": "In our tests on 11 semiconductors with no atom heavier than tellurium, r²SCAN's split-off energies were typically 5% under the measured ones (in Carrier and Wei, arXiv:cond-mat/0403409), while its gaps are usually too narrow, and its spin splittings have had only one test against measurement (Sakano et al., arXiv:1205.3005)."}, "notes": ["The bands, and so the gap, were made self-consistent with spin–orbit coupling, with no atom moved.", "The crystal has an inversion, which with time reversal keeps every level twofold, so no band's spins are split.", "Coordinates of k are in the reciprocal axes of the conventional cell.", "The remaining notes are on the crystal's structure and ground state.", "The gap in r²SCAN+rVV10 is typically 20 to 30% too narrow, by our tests."], "structure": {"cell": {"a": 7.454, "b": 9.651, "c": 10.207, "alpha": 90.9, "beta": 94.19, "gamma": 92.61}, "sites": [["Na", "2i", 0.0519, 0.0885, 0.3636], ["Na", "2i", 0.0892, 0.4345, 0.3794], ["Na", "2i", 0.2301, 0.7403, 0.8424], ["Na", "2i", 0.4152, 0.4405, 0.6404], ["Na", "2i", 0.4261, 0.0484, 0.6479], ["H", "2i", 0.0624, 0.4896, 0.8836], ["H", "2i", 0.0904, 0.9889, 0.9036], ["H", "2i", 0.0856, 0.1023, 0.0867], ["H", "2i", 0.0952, 0.4176, 0.0895], ["H", "2i", 0.1694, 0.7454, 0.1231], ["H", "2i", 0.3389, 0.2695, 0.2491], ["H", "2i", 0.3764, 0.7353, 0.1251], ["H", "2i", 0.3916, 0.9941, 0.8993], ["H", "2i", 0.3874, 0.2217, 0.3899], ["H", "2i", 0.3847, 0.5073, 0.8914], ["H", "2i", 0.4397, 0.0923, 0.0996], ["H", "2i", 0.4313, 0.4147, 0.0975], ["P", "2i", 0.047, 0.232, 0.6466], ["P", "2i", 0.2601, 0.2463, 0.891], ["P", "2i", 0.2832, 0.7371, 0.5058], ["O", "2i", 0.0161, 0.9142, 0.859], ["O", "2i", 0.0087, 0.4369, 0.1543], ["O", "2i", 0.0653, 0.2277, 0.8045], ["O", "2i", 0.1054, 0.3733, 0.6033], ["O", "2i", 0.1321, 0.1083, 0.5907], ["O", "2i", 0.1581, 0.7443, 0.6158], ["O", "2i", 0.1663, 0.7939, 0.3728], ["O", "2i", 0.2495, 0.382, 0.9681], ["O", "2i", 0.26, 0.12, 0.9793], ["O", "2i", 0.2655, 0.7274, 0.0678], ["O", "2i", 0.2851, 0.2522, 0.3306], ["O", "2i", 0.3324, 0.592, 0.4693], ["O", "2i", 0.4021, 0.2487, 0.7931], ["O", "2i", 0.443, 0.8414, 0.52], ["O", "2i", 0.4521, 0.9285, 0.8453], ["O", "2i", 0.4601, 0.572, 0.8429]], "relaxed_in": "r²SCAN+rVV10", "starting_structure": "a calculated one from the Materials Project"}, "values": {"r²SCAN_gap_without_the_coupling_eV": 5.26, "r²SCAN_gap_with_the_coupling_eV": 5.26, "valence_top_at": "near k = (0.25, 0, 0.25)", "conduction_bottom_at": "Γ", "valence_spin_splitting_meV": 0, "valence_spin_splitting_coefficient_α_eV_Å": 0, "conduction_spin_splitting_meV": 0, "conduction_spin_splitting_coefficient_α_eV_Å": 0}, "ground_state": {"method": "r²SCAN+rVV10", "program": "dft", "energy_above_hull_meV_per_atom": 13, "magnetic_order": "none"}, "notes_on_the_results": {"notes": ["Without the coupling, neither edge is a threefold level that lies clear of the other bands, so no split-off energy is given."]}, "run_times": {"this_property": ["r²SCAN single point, 2 runs (72 atoms): 9 s (12 k-points) and 28 s (60 k-points) on 16 vCPUs (AMD EPYC).", "r²SCAN single point with band energies, 2 runs (72 atoms, 12 k-points): 20 s (bands at 22 k-points) and 44 s (bands at 83 k-points) on 16 vCPUs (AMD EPYC).", "r²SCAN+SOC single point with band energies (72 atoms, 12 k-points, with a search for the band edges over many further k-points): 50 s on 16 vCPUs (AMD EPYC).", "Together these used 40 vCPU-minutes."]}}